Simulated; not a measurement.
{"formula": "TlRe3Se4Cl2", "space_group": "P-1", "property": "point defect", "of": {"defect": "Tl vacancy"}, "method": {"name": "r²SCAN+rVV10 supercell at one k-point, searched from several starting structures in PBEsol, corrected for its size, and set against HSE06's band edges", "program": "VASP 6.6.1, with our DFT code for the band edges and the permittivity, and pydefect 0.10.1 for the correction"}, "notes": ["Charges from +3 to −1 were calculated, in a supercell of 60 atoms whose images lie 11.7 Å apart. There, at one mean-value k-point, away from Γ, VASP relaxed eleven defect structures with PBEsol, and then, with r²SCAN+rVV10, the best at each charge that the defect held. A relaxation stops, often at its first step in the second functional, once it is predicted to gain under 4 meV more in the first or 8 meV in the second, and that gain is counted. One that runs out of steps may have up to 50 meV left. The size correction (after Kumagai and Oba) uses a static permittivity of 10.9 to 14.0 by axis.", "The remaining notes are on the crystal's structure and ground state.", "The gap in r²SCAN+rVV10 is typically 20 to 30% too narrow, by our tests."], "caution": "Some of these results are doubtful; see the notes after them.", "structure": {"cell": {"a": 6.592, "b": 8.764, "c": 8.842, "alpha": 84.94, "beta": 82.5, "gamma": 68.87}, "sites": [["Tl", "2i", 0.2012, 0.1311, 0.4672], ["Re", "2i", 0.2757, 0.4204, 0.0244], ["Re", "2i", 0.3221, 0.6839, 0.1047], ["Re", "2i", 0.4068, 0.6032, 0.8158], ["Se", "2i", 0.0209, 0.7152, 0.942], ["Se", "2i", 0.2002, 0.4967, 0.3006], ["Se", "2i", 0.3628, 0.3423, 0.7505], ["Se", "2i", 0.4557, 0.8555, 0.8978], ["Cl", "2i", 0.0848, 0.9218, 0.2414], ["Cl", "2i", 0.2872, 0.7412, 0.5758]], "relaxed_in": "r²SCAN+rVV10", "starting_structure": "a calculated one from the Materials Project"}, "values": {"host_band_gap_eV": 2.19, "stable_charges": [0, -1], "further_charges_may_be_stable": true, "transition_levels": [{"charges": "0/-1", "above_valence_band_eV": null, "below_conduction_band_eV": null}], "formation_energy_with_fermi_level_at_valence_band_top_eV": {"0": null, "-1": 0.98}, "formation_energy_with_fermi_level_in_mid_gap_eV": -0.12, "growth_for_these_energies": {"favours_the_defect": "most", "chemical_potentials_from_elements_at_0_K_eV": {"Tl": -1.3}, "in_equilibrium_with": ["Cl₂ gas at 1000 K and 1 bar", "solid TlRe₆Se₈Cl₃ from the Materials Project"]}, "opposite_growth": {"chemical_potentials_from_elements_at_0_K_eV": {"Tl": -0.52}, "in_equilibrium_with": ["elemental Re", "solid Tl₅Re₆Se₈Cl₇ from the Materials Project", "solid Tl₂Re₃Se₆ from the Materials Project"], "adds_to_formation_energy_eV": 0.77}}, "ground_state": {"method": "r²SCAN+rVV10", "program": "our DFT code", "energy_above_hull_meV_per_atom": 0, "magnetic_order": "none"}, "notes_on_the_results": {"notes": ["Aligned by the mean electrostatic potential, HSE06's valence-band top lies 0.24 eV below r²SCAN+rVV10's, and its conduction-band bottom 0.28 eV above r²SCAN+rVV10's, whose gap is 1.67 eV with the supercell's settings. These values leave out spin–orbit coupling, which narrows the ground state's gap by 0.09 eV. Unless it is said below, a deep level stays put while those edges move, so its depth changes by that edge's shift.", "The level (0/−1) isn't settled: at a charge of 0, the search for a trapped hole found only one that has at most a quarter of its orbital on any one atom, and whose depth this method can't give. It isn't known whether the defect can turn positive.", "At a charge of −1, its 4 nearest Cl (at first 3.07 to 3.33 Å away) move about 0.05 Å outwards, and its 3 nearest Se (at first 3.40 to 3.71 Å away) move by under 0.05 Å on average.", "These further numbers aren't settled. At a charge of 0 the search for a trapped hole found one that is bound by 0.29 eV, but only 17% of it lies on its leading atom. The distortion that traps the hole costs 0.24 eV, so that its light would peak at 1.66 eV.", "These numbers aren't settled, and are only for information. With the Fermi level at the valence-band top, the formation energy came out at 0.79 eV or less at a charge of 0. A bound isn't a run's energy, but that of the next charge with a weakly bound carrier added.", "Cl₂ is taken as no richer than at 1000 K and 1 bar, and all else is at 0 K. With the Fermi level less than 1.21 eV below the conduction-band bottom its energy is below zero, so it would form until it had pushed the Fermi level back."], "on_the_method": {"known_error": "This sort of defect wasn't checked systematically, but donors' levels deeper than 0.1 eV were 0.4 eV from measured ones on average, and anion vacancies' 0.6 eV; formation energies were 0.5 eV off for Schottky and Frenkel pairs, nearly all in halides, and a like calculation of neutral oxygen vacancies was 0.8 eV off."}}, "run_times": {"this_property": ["Our DFT code, r²SCAN single point (20 atoms, 24 k-points): 24 s on 4 vCPUs (AMD EPYC).", "Our DFT code, r²SCAN single point (20 atoms, 90 k-points): 25 s on 16 vCPUs (AMD EPYC).", "Our DFT code, r²SCAN single point with band energies, 3 runs (20 atoms, 24 k-points): from 10 s (bands at 15 k-points) to 29 s (bands at 118 k-points) on 16 vCPUs, summing to 65 s.", "Our DFT code, r²SCAN single point with band energies (20 atoms, 48 k-points, bands at 4 k-points): 46 s on 4 vCPUs (Intel Xeon 6975P-C).", "Our DFT code, HSE06 single point with band energies (20 atoms, 24 k-points, bands at 5 k-points): 5.7 min on 32 vCPUs (AMD EPYC).", "Our DFT code, r²SCAN DFPT Γ-point phonons, permittivity and Born charges with their ground state (20 atoms, 36 k-points, further k-points of its own for the field's response): 8 s on one H100 GPU.", "pydefect, finite-size charge corrections, 19 runs: 2 to 3 s each on 4 vCPUs (AMD EPYC), summing to 49 s.", "Its runs, timed or not, include those on the perfect crystal, and any on an element, but not those behind its hull of competing phases."]}}